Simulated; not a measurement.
{"material": "amorphous SiO₂/largely crystalline HfO₂ with an oxide layer of 75% Nb and 25% Ga", "family": "dipole layers between amorphous silica and largely crystalline hafnia", "design": {"dopant": "Ga", "codopant": "Nb", "share": 75}, "added_cations_1e14_per_cm2": {"Ga": 1.81, "Nb": 5.44}, "method": "Learned potentials made this structure. NEP89 quenched the two films, and PET-MAD relaxed them, and then, with every mass set to 25 u, melted the middle of the stack at 5000 K, held it at 3200 K for 4.5 ps, cooled it to 1400 K in 9 ps and then to 100 K, and relaxed it. r²SCAN at 500 eV (PAW, Γ point, dipole correction) then relaxed it for up to 12 steps, towards 0.12 eV/Å. Atoms tagged 0 stayed where the potentials put them, and those tagged 2 moved as one body. The undoped stacks' and crystalline oxides' values were calculated beforehand in the DFT code, with the same PAW files. A threshold shift is the vacuum step of a blank, which is the same stack with a layer of HfO₂, less this stack's.", "check_against_measurements": "This method missed its check: for six elements, differences between mean shifts were 0.32 V off, where 0.25 was allowed and predicting no change gives 0.44. That supports a large change's direction, and not its size. The other quantities are unchecked. No measured shift was compared for Ga. No measured shift was compared for Nb.", "limits": "There is no silicon channel, gate metal or fixed charge, and the layer was put at the interface by hand. The potentials have no explicit long-range electrostatics. PET-MAD's energies favour large dipoles more than r²SCAN's do, so it probably exaggerates differences between layers. The slab's free faces can set its gap. The melt's height is fixed by an assumed volume for each oxide, which the added thickness mostly repeats.", "note": "This is one small glass. Its step scatters from glass to glass by 0.6 to 1.2 V, depending on the layer, so only the mean of many is a prediction. A state's shares are as the DFT code divides it among the atoms, and another division would give other shares.", "zero_of_the_shifts": "The blank only adds HfO₂ to HfO₂, which should shift nothing, yet its vacuum step lies 0.26 ± 0.05 V from that of the stack with no layer, for an unknown cause. So the zero of these shifts is unsure by about that much, and those from the blank were mostly more negative than the measured ones. This layer's mean shift is negative from the blank and positive from the stack with no layer, so the calculation doesn't show which way it moves a threshold.", "threshold_shift_of_all_cells_V": {"mean": -0.053, "standard_error": 0.064, "cells": 125, "mean_from_the_stack_with_no_layer": 0.201}, "r2SCAN": {"vacuum_step_hafnia_less_silica_eV": -0.947, "slab_gap_eV": 2.754, "highest_filled_state_shares": {"Si": 0.0, "O": 0.95, "Hf": 0.05, "Nb": 0.0, "Ga": 0.0}, "lowest_empty_state_shares": {"Si": 0.01, "O": 0.33, "Hf": 0.06, "Nb": 0.6, "Ga": 0.01}, "threshold_shift_V": -0.014, "largest_force_left_eV_per_angstrom": 0.082, "dopants": {"Ga": {"effective_coordination_number": 4.3, "oxygen_bond_angstrom": 1.882, "share_of_its_oxygens_on_Si": 0.11, "share_of_its_oxygens_on_Hf": 0.89}, "Nb": {"effective_coordination_number": 4.7, "oxygen_bond_angstrom": 1.932, "share_of_its_oxygens_on_Si": 0.37, "share_of_its_oxygens_on_Hf": 0.59}}, "Si_O_Si_bridges": 42, "oxygens_on_one_Si": 12, "O_O_bonds": 0}, "structure_from_the_learned_potentials": {"cell_angstrom": [10.5, 10.5, 29.0], "elements": "Si O Si O O Si Si O Si O O O O Si O Si O O O O Si O Si O O Si Si Si O O O O Si O O Si O O O Si O O O Si O Si O O O O O O O Si Si O O O O O O O Si Si Si O Si O O Si O O Hf Hf Hf Hf Hf O O O Hf Hf O Hf Hf O O O O O O Hf O O O O O O Hf Hf O Hf O O O O O O Hf O O O Hf O Hf O Hf Hf O O O O O Hf O Hf O O O O O Hf Hf O Hf Hf O O O O O O O O Nb O O O Nb O Ga Nb Nb Nb O O Nb O O Ga O O O O O O O O O O", "tags": "11110010100100000000010111100001010100101010001010110011000111111111001122212222211122112112121211111212111212122212112122121212122112212111212211111111111111111111111111", "positions_angstrom": [[7.24, 4.805, 8.893], [4.273, 3.171, 11.568], [0.704, 1.621, 11.023], [4.444, 8.42, 13.604], [0.617, 8.298, 5.524], [5.634, 7.336, 8.205], [5.519, 4.171, 11.388], [6.863, 6.361, 8.655], [7.676, 7.664, 12.757], [8.092, 10.269, 7.601], [0.619, 5.64, 5.66], [4.82, 7.864, 9.476], [3.835, 1.949, 5.034], [0.667, 4.243, 6.49], [4.625, 6.351, 7.379], [8.202, 0.136, 6.006], [4.425, 3.103, 7.276], [7.179, 9.641, 5.194], [0.771, 4.534, 8.089], [8.822, 2.155, 8.235], [4.677, 1.736, 8.114], [6.093, 4.13, 9.858], [8.435, 2.931, 6.868], [2.475, 8.962, 9.307], [9.148, 4.013, 15.089], [1.005, 9.055, 13.883], [3.744, 1.693, 11.175], [1.352, 7.004, 6.12], [7.817, 1.752, 5.883], [5.42, 7.312, 5.033], [9.778, 3.491, 6.168], [10.481, 8.905, 10.098], [3.579, 0.453, 5.677], [9.991, 0.879, 11.865], [2.006, 3.444, 6.058], [3.27, 7.671, 9.881], [9.753, 10.49, 5.526], [1.272, 7.04, 7.754], [6.395, 8.297, 11.987], [5.799, 8.831, 5.599], [3.907, 1.638, 9.562], [2.869, 7.014, 5.572], [2.183, 1.692, 11.732], [7.788, 0.97, 8.649], [6.238, 1.427, 8.438], [0.658, 9.84, 6.022], [8.63, 4.692, 9.747], [2.009, 0.063, 5.468], [0.342, 6.375, 10.27], [0.725, 9.852, 7.631], [8.079, 0.249, 10.057], [7.293, 0.447, 12.539], [3.978, 0.544, 7.255], [3.627, 3.347, 5.88], [10.39, 7.698, 11.17], [1.011, 0.753, 9.698], [5.976, 8.555, 7.192], [4.214, 4.76, 5.281], [7.401, 4.099, 7.391], [0.682, 8.174, 12.561], [8.883, 7.463, 11.7], [2.752, 6.149, 9.481], [9.168, 3.762, 10.975], [1.224, 5.924, 8.937], [8.376, 0.968, 11.482], [6.492, 3.808, 12.62], [1.05, 9.719, 9.185], [9.081, 4.448, 12.444], [4.566, 9.791, 5.116], [4.319, 6.324, 5.776], [0.16, 3.133, 10.716], [5.076, 5.715, 11.68], [6.903, 4.414, 22.435], [9.49, 2.661, 23.534], [4.24, 9.663, 23.527], [2.482, 1.101, 18.301], [9.492, 9.66, 23.531], [8.343, 0.914, 23.959], [5.494, 6.162, 21.951], [2.772, 6.163, 22.146], [1.656, 4.414, 22.438], [4.798, 9.562, 16.6], [6.924, 2.499, 14.882], [10.39, 3.505, 16.584], [9.489, 6.159, 23.533], [5.534, 4.416, 23.91], [9.002, 10.277, 19.22], [4.383, 4.719, 19.506], [0.283, 7.916, 23.9], [3.758, 7.871, 17.026], [1.148, 8.239, 15.329], [1.656, 7.914, 22.43], [0.747, 8.744, 17.919], [8.342, 4.414, 23.962], [5.478, 10.419, 14.824], [0.283, 4.409, 23.908], [10.052, 5.138, 17.622], [1.171, 0.576, 16.576], [0.515, 6.678, 16.927], [2.789, 4.531, 14.794], [1.395, 2.864, 14.994], [6.905, 7.908, 22.432], [3.103, 7.777, 11.47], [2.769, 2.666, 22.15], [3.685, 2.35, 19.214], [2.504, 5.543, 13.067], [6.386, 4.778, 15.596], [0.245, 2.656, 21.952], [5.069, 6.309, 16.476], [8.024, 6.16, 22.14], [6.806, 8.013, 20.28], [5.49, 2.672, 21.951], [6.906, 0.914, 22.432], [2.769, 9.664, 22.139], [0.223, 9.566, 19.876], [5.532, 0.915, 23.899], [2.557, 1.286, 14.94], [5.467, 9.46, 19.839], [8.343, 7.906, 23.959], [6.481, 0.984, 20.079], [8.018, 2.665, 22.145], [3.093, 7.917, 23.957], [6.203, 9.958, 17.959], [4.24, 2.665, 23.536], [1.58, 8.114, 20.256], [1.654, 0.913, 22.432], [7.79, 8.792, 13.929], [3.093, 0.912, 23.958], [4.396, 7.676, 19.746], [0.242, 9.665, 21.946], [5.534, 7.914, 23.903], [7.848, 0.884, 18.101], [5.863, 6.192, 19.837], [3.092, 4.417, 23.967], [4.241, 6.164, 23.536], [5.558, 2.853, 19.775], [5.492, 9.659, 21.944], [4.338, 5.966, 14.598], [6.203, 2.453, 17.748], [1.652, 3.014, 17.776], [0.248, 6.159, 21.953], [8.482, 10.181, 16.493], [0.283, 0.908, 23.906], [8.016, 9.661, 22.15], [3.96, 6.726, 12.803], [2.109, 6.228, 18.246], [7.491, 6.276, 13.62], [9.344, 7.792, 16.391], [10.363, 9.677, 16.309], [6.11, 8.043, 16.032], [7.805, 8.516, 15.718], [5.714, 9.86, 13.04], [2.627, 4.411, 18.785], [7.79, 4.412, 13.899], [1.367, 0.627, 19.913], [2.184, 10.175, 13.833], [5.637, 3.087, 15.938], [3.929, 4.521, 16.698], [4.04, 2.761, 14.703], [2.808, 7.961, 18.83], [10.229, 9.967, 14.449], [8.134, 2.517, 11.077], [9.177, 2.198, 17.482], [3.652, 9.882, 18.714], [1.26, 5.342, 15.711], [3.7, 0.864, 16.555], [6.772, 4.37, 20.301], [4.539, 0.492, 11.983], [6.294, 6.107, 17.972], [1.722, 4.348, 20.278]]}, "structure_after_r2SCAN": {"cell_angstrom": [10.5, 10.5, 29.0], "elements": "Si O Si O O Si Si O Si O O O O Si O Si O O O O Si O Si O O Si Si Si O O O O Si O O Si O O O Si O O O Si O Si O O O O O O O Si Si O O O O O O O Si Si Si O Si O O Si O O Hf Hf Hf Hf Hf O O O Hf Hf O Hf Hf O O O O O O Hf O O O O O O Hf Hf O Hf O O O O O O Hf O O O Hf O Hf O Hf Hf O O O O O Hf O Hf O O O O O Hf Hf O Hf Hf O O O O O O O O Nb O O O Nb O Ga Nb Nb Nb O O Nb O O Ga O O O O O O O O O O", "tags": "11110010100100000000010111100001010100101010001010110011000111111111001122212222211122112112121211111212111212122212112122121212122112212111212211111111111111111111111111", "positions_angstrom": [[7.266, 4.816, 8.869], [4.307, 3.256, 11.531], [0.773, 1.673, 10.986], [4.52, 8.521, 13.561], [0.617, 8.298, 5.524], [5.634, 7.336, 8.205], [5.565, 4.237, 11.325], [6.863, 6.361, 8.655], [7.718, 7.713, 12.656], [8.092, 10.269, 7.601], [0.619, 5.64, 5.66], [4.842, 7.888, 9.471], [3.835, 1.949, 5.034], [0.667, 4.243, 6.49], [4.625, 6.351, 7.379], [8.202, 0.136, 6.006], [4.425, 3.103, 7.276], [7.179, 9.641, 5.194], [0.771, 4.534, 8.089], [8.822, 2.155, 8.235], [4.677, 1.736, 8.114], [6.133, 4.107, 9.806], [8.435, 2.931, 6.868], [2.529, 8.991, 9.23], [9.264, 4.178, 15.002], [1.099, 9.093, 13.79], [3.787, 1.774, 11.159], [1.352, 7.004, 6.12], [7.817, 1.752, 5.883], [5.42, 7.312, 5.033], [9.778, 3.491, 6.168], [10.553, 8.932, 10.083], [3.579, 0.453, 5.677], [10.068, 0.932, 11.832], [2.006, 3.444, 6.058], [3.287, 7.703, 9.846], [9.753, 10.49, 5.526], [1.272, 7.04, 7.754], [6.416, 8.338, 11.91], [5.799, 8.831, 5.599], [3.908, 1.675, 9.553], [2.869, 7.014, 5.572], [2.234, 1.773, 11.733], [7.788, 0.97, 8.649], [6.238, 1.427, 8.438], [0.658, 9.84, 6.022], [8.676, 4.723, 9.685], [2.009, 0.063, 5.468], [0.372, 6.376, 10.253], [0.725, 9.852, 7.631], [8.136, 0.265, 10.048], [7.365, 0.513, 12.49], [3.978, 0.544, 7.255], [3.627, 3.347, 5.88], [10.435, 7.711, 11.13], [1.097, 0.783, 9.682], [5.976, 8.555, 7.192], [4.214, 4.76, 5.281], [7.401, 4.099, 7.391], [0.719, 8.16, 12.523], [8.91, 7.506, 11.594], [2.773, 6.173, 9.474], [9.243, 3.809, 10.907], [1.248, 5.922, 8.926], [8.46, 1.018, 11.445], [6.57, 3.902, 12.527], [1.105, 9.75, 9.166], [9.192, 4.528, 12.356], [4.566, 9.791, 5.116], [4.319, 6.324, 5.776], [0.233, 3.176, 10.647], [5.138, 5.792, 11.555], [7.211, 4.538, 22.228], [9.799, 2.785, 23.327], [4.548, 9.787, 23.319], [2.708, 1.237, 18.121], [9.801, 9.785, 23.324], [8.652, 1.038, 23.752], [5.802, 6.286, 21.744], [3.081, 6.287, 21.939], [1.965, 4.538, 22.23], [4.956, 9.659, 16.47], [7.08, 2.584, 14.711], [10.555, 3.64, 16.446], [9.798, 6.284, 23.326], [5.842, 4.541, 23.703], [9.318, 10.391, 18.916], [4.655, 4.833, 19.308], [0.592, 8.04, 23.693], [3.925, 7.952, 16.857], [1.283, 8.305, 15.235], [1.965, 8.038, 22.223], [0.929, 8.809, 17.766], [8.651, 4.538, 23.754], [5.635, 10.542, 14.722], [0.592, 4.533, 23.7], [10.206, 5.241, 17.525], [1.345, 0.65, 16.417], [0.667, 6.773, 16.825], [2.9, 4.608, 14.65], [1.51, 2.942, 14.83], [7.214, 8.033, 22.224], [3.124, 7.871, 11.431], [3.078, 2.79, 21.943], [3.925, 2.472, 19.022], [2.616, 5.633, 12.949], [6.489, 4.828, 15.442], [0.554, 2.78, 21.744], [5.248, 6.394, 16.314], [8.332, 6.284, 21.933], [7.085, 8.134, 20.066], [5.799, 2.796, 21.743], [7.215, 1.038, 22.225], [3.078, 9.788, 21.931], [0.482, 9.664, 19.696], [5.841, 1.039, 23.692], [2.651, 1.355, 14.771], [5.714, 9.559, 19.652], [8.652, 8.031, 23.752], [6.781, 1.104, 19.874], [8.327, 2.79, 21.938], [3.402, 8.041, 23.75], [6.41, 10.056, 17.777], [4.549, 2.789, 23.329], [1.872, 8.243, 20.066], [1.962, 1.038, 22.225], [7.89, 8.86, 13.792], [3.401, 1.036, 23.75], [4.676, 7.773, 19.535], [0.55, 9.789, 21.739], [5.842, 8.038, 23.696], [8.042, 0.989, 17.921], [6.16, 6.298, 19.626], [3.401, 4.541, 23.76], [4.55, 6.288, 23.329], [5.805, 2.983, 19.582], [5.801, 9.784, 21.736], [4.453, 6.038, 14.467], [6.381, 2.548, 17.559], [1.86, 3.109, 17.595], [0.557, 6.283, 21.746], [8.605, 10.291, 16.3], [0.592, 1.033, 23.698], [8.324, 9.785, 21.942], [4.072, 6.829, 12.709], [2.321, 6.317, 18.084], [7.533, 6.341, 13.524], [9.474, 7.887, 16.296], [10.498, 9.768, 16.223], [6.256, 8.134, 15.868], [7.958, 8.612, 15.582], [5.795, 9.936, 12.962], [2.886, 4.5, 18.575], [7.898, 4.482, 13.8], [1.623, 0.725, 19.727], [2.265, 10.219, 13.692], [5.752, 3.126, 15.758], [4.091, 4.594, 16.559], [4.148, 2.841, 14.542], [3.064, 8.028, 18.646], [10.327, 9.996, 14.356], [8.22, 2.56, 11.036], [9.36, 2.296, 17.28], [3.889, 9.991, 18.517], [1.397, 5.421, 15.601], [3.865, 0.974, 16.366], [7.051, 4.476, 20.087], [4.592, 0.587, 11.955], [6.538, 6.211, 17.754], [2.011, 4.449, 20.087]]}, "run_times": ["melt and quench of 2 cells with the learned potential PET-MAD, 64 runs (170 atoms): 2,083 to 6,668 s each on 4 vCPUs (AMD EPYC, Intel Xeon).", "r²SCAN relaxation, 128 runs (170 atoms): 102 to 1,479 s each on 16 vCPUs (AMD EPYC, Intel Xeon).", "HSE06 single point, 4 runs (170 atoms): 487 to 857 s each on 16 vCPUs (AMD EPYC, Intel Xeon)."]}